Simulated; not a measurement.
{"formula": "La2PdAl3", "space_group": "P6_3/mmc", "property": "plasma frequency and Fermi velocity", "method": {"name": "r²SCAN", "program": "The DFT code and BoltzTraP2 26.3.1", "known_error": "In our tests on 28 metals, its plasma frequencies missed the measured ones by 13% in the median and were mostly too high, most of all in the magnets Fe and FeSn, at 1.7 and 2.6 times the measured."}, "notes": ["BoltzTraP2 interpolated the bands from 1056 irreducible k-points. The sums over the Fermi surface are at 300 K, without spin–orbit coupling. The plasma frequency is Drude's, unscreened. All electrons are taken to have one mean free path λ, which isn't calculated. Correlations that make electrons heavier are left out."], "values": {"plasma_frequency_eV": 3.32, "rms_fermi_velocity_1e5_m_per_s": 4.05, "resistivity_times_mean_free_path_1e-16_ohm_m2": 19.7, "lowest_plasma_frequency_eV": 3.05, "highest_plasma_frequency_eV": 3.82, "resistivity_times_mean_free_path_along_best_axis_1e-16_ohm_m2": 14.6, "resistivity_times_mean_free_path_along_worst_axis_1e-16_ohm_m2": 23.8}, "structure": {"cell": {"a": 5.824, "c": 8.788}, "sites": [["La", "4f", "1/3", "2/3", 0.0704], ["Pd", "2a", 0, 0, 0], ["Al", "6h", 0.8397, 0.6794, 0.25]], "relaxed_in": "r²SCAN", "starting_structure": "a calculated one from the Alexandria database"}, "ground_state": {"method": "r²SCAN", "program": "dft", "energy_above_hull_meV_per_atom": 15, "magnetic_order": "none"}, "notes_on_the_results": {"notes": ["The plasma frequency is 3.05 eV in the ab plane and 3.82 along c, with a root mean square of 3.32. On their own k-mesh, these sums have 0.55 states per eV and atom at the Fermi level.", "The resistivity times λ is 23.8 × 10⁻¹⁶ Ω m² in the ab plane and 14.6 along c, with a harmonic mean of 19.7."]}, "run_times": {"this_property": ["r²SCAN single point with band energies (12 atoms, 245 k-points, bands at 40 k-points): 15 s on 4 vCPUs (AMD EPYC).", "r²SCAN single point with band energies, 8 runs (12 atoms, 245 k-points): from 10 s (bands at 180 k-points) to 40 s (bands at 1,056 k-points) on 16 vCPUs (AMD EPYC), summing to 2.5 min.", "BoltzTraP2, band interpolation and Boltzmann transport, 5 runs (12 atoms, 8 bands): from 3 s (40 irreducible k-points) to 13 s (1,056 irreducible k-points) on 4 vCPUs (AMD EPYC), summing to 29 s.", "Together these used 43 vCPU-minutes."]}}